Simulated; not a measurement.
{"formula": "Tb5Ga3", "space_group": "I4/mcm", "property": "electric field gradients and quadrupole couplings", "method": {"name": "r²SCAN", "program": "our DFT code", "known_error": "These runs use our DFT code's usual PAW data, as the ground state did."}, "notes": ["The gradients are for atoms at rest. Vzz is the tensor's principal value of largest size. A coupling is the size of eQVzz/h, for the isotope's tabulated quadrupole moment Q (Stone, IAEA, INDC(NDS)-0833, 2021). A site's number counts its element's sites in the structure's order.", "The gradients are those of the magnetic state, whose order, uneven filling of the orbitals or slight distortion can give a site a gradient or an asymmetry that the structure's symmetry forbids. Where it makes a site's atoms differ, the largest is given. An NQR line leaves out the hyperfine field of that order, which would split it.", "In our tests on five metals of lanthanides with 4f in the core, each relaxed in both codes, our DFT code's and VASP's gradients at atoms other than the lanthanide and Pt differed by up to a quarter, and small ones and their asymmetries by more.", "Any hyperfine field from the 4f moments of Tb is left out.", "The remaining notes are on the crystal's structure and ground state.", "Tb is calculated as trivalent, with its 4f electrons held in the core, so their moment and levels are left out. Its PAW file is pslibrary's, regenerated with an added f projector that was set by agreement with VASP."], "caution": "The crystal's structure or ground state is in some doubt; see the notes after the results.", "values": {"sites": {"Tb1": {"Vzz_1e21_V_per_m2": null}, "Tb2": {"Vzz_1e21_V_per_m2": null}, "Ga1": {"Vzz_1e21_V_per_m2": 2.04, "asymmetry": 0.0, "Vzz_axis": "along c (towards a neighbouring Tb)", "isotope": "69Ga", "quadrupole_coupling_size_MHz": 8.43, "highest_NQR_line_MHz": 4.22}, "Ga2": {"Vzz_1e21_V_per_m2": 3.65, "asymmetry": 0.44, "Vzz_axis": "at right angles to c (towards a neighbouring Ga)", "isotope": "69Ga", "quadrupole_coupling_size_MHz": 15.1, "highest_NQR_line_MHz": 7.77}}}, "structure": {"cell": {"a": 7.637, "c": 14.173}, "sites": [["Tb", "4c", 0, 0, 0], ["Tb", "16l", 0.1712, 0.6712, 0.1471], ["Ga", "4a", 0, 0, 0.25], ["Ga", "8h", 0.3797, 0.8797, 0]], "relaxed_in": "r²SCAN", "starting_structure": "a calculated one from the Materials Project"}, "ground_state": {"method": "r²SCAN", "program": "our DFT code", "energy_above_hull_meV_per_atom": null, "magnetic_order_without_4f_moments": "ferromagnetic", "kind_of_order_is_decided_in_this_method": false}, "notes_on_the_results": {"notes": ["In 10²¹ V/m², Vzz comes out as +19.8 (asymmetry 0.00) at Tb1 and +4.72 (asymmetry 0.49) at Tb2. That isn't given as a value, since the 4f electrons are frozen as a round shell, which leaves out their own gradient.", "By Löwdin's projections in our DFT code, Ga1's p orbital along the axis of Vzz holds 0.92 electrons, and the two across it 0.94 each on average; Ga2's p orbital along the axis of Vzz holds 0.77 electrons, and the two across it 0.93 each on average. These counts move charge from anions to cations, so they compare only between sites with like neighbours, and to about 0.03 electron. In our tests an imbalance of under 0.2 electron followed the gradient poorly.", "The remaining notes are on the crystal's structure and ground state.", "The magnetic order is undecided, since the lowest states are too close to rank with confidence. DFT often gives a metal weak moments, outside its 4f shells, that the real one lacks, so this one's may not be real.", "We don't give the energy above the hull, which is in doubt."]}, "run_times": {"this_property": ["Our DFT code, r²SCAN single point with electric field gradients (16 atoms, 432 k-points, spin-polarised): 3.2 min on 16 vCPUs (Intel Xeon).", "Our DFT code, r²SCAN single point with electric field gradients on a coarser k-mesh as a check (16 atoms, 245 k-points, spin-polarised): 8.3 min on 4 vCPUs (Intel Xeon).", "Our DFT code, r²SCAN single point, 2 runs (16 atoms, 245 k-points, spin-polarised): 49 to 70 s each on 16 vCPUs (AMD EPYC).", "Together these used 1.9 vCPU-hours."]}}